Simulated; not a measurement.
{"step": "the O vacancy + H₂ → 2 H on its cations", "site": "a vacancy of O", "place": "6.4 Å into the amorphous InGaZnO₄ from interface 1, amorphous InGaZnO₄ under amorphous Al₂O₃", "stack": "amorphous Al₂O₃ on amorphous InGaZnO₄", "series": ["the reactions of one O vacancy (at O75, a vacancy of O) in a stack of amorphous Al₂O₃ on amorphous InGaZnO₄, by the reagent", "the step the O vacancy + H₂ → 2 H on its cations, at the O vacancy of amorphous InGaZnO₄ in a stack of amorphous Al₂O₃ on amorphous InGaZnO₄, by its depth at interface 1, amorphous InGaZnO₄ under amorphous Al₂O₃", "the O vacancy + H₂ → 2 H on its cations, at the vacancy that O75 leaves in a stack of amorphous Al₂O₃ on amorphous InGa₃Zn₂O₈, and in stacks made from the same glass, by the channel's share of In among In and Ga"], "model": "The clean cell has 270 atoms and is 11.0 × 11.0 Å in the plane. It repeats 14 Å of amorphous InGaZnO₄ and 11 Å of amorphous Al₂O₃, with no vacuum. The periodic stack has 14 Å of amorphous InGaZnO₄ and 11 Å of amorphous Al₂O₃, with two abrupt interfaces and no hydrogen. Both glasses were melted and quenched together, with walls to keep their cations from mixing, on the learned potential NEP89, and then annealed on the learned potential PET-MAD, while a restraint kept the layers from polarising along the normal. This one was chosen from 8 that r²SCAN relaxed, by their energies, gaps, built-in fields and odd coordinations. r²SCAN aged it by keeping whichever of 630 local disturbances lowered it, and relaxed its atoms and its period at a fixed area. The disorder of so small a cell leaves a built-in field of about 0.4 V/nm in the amorphous InGaZnO₄, in r²SCAN. It is one model of many possible local structures.", "method": "Plane-wave PAW DFT in our DFT code, with waves that fade out about a cutoff of 510 eV and end at 561, the one k-point (¼, ¼, ¼) and 0.01 eV of Gaussian smearing. A model of springs sketched routes for this step, with its possible partners and the sides from which they meet. A learned potential followed those, and proposed 2 routes. The meta-GGA r²SCAN took a single point at each one's top, and relaxed the ends of each, with all atoms free in a fixed lattice. It ran a climbing-image nudged elastic band of five inner images on 1 of them. The screened hybrid HSE06 then relaxed that route's ends and band again. The values in the double range-separated hybrid HISS are single points on HSE06's structures. The values in r²SCAN+rVV10 and the GGA RPBE are single points on r²SCAN's structures. The periodic images of each stage's fitted dipole are removed by this study's own model of layered dielectrics. Every functional's start, top and end were solved with a search for lower electronic states. This is one step at one site of one model, and another mechanism can be lower. The energies have no vibrations, tunnelling or temperature.", "known_errors": "Against 10 measured activation energies of H₂'s reaction with dangling bonds and of the H's loss, with zero-point terms, HSE06 was 0.35 eV off on average (16% of their size). That missed our marks, but beat predicting no change between like cases. The others' mean misses were: HISS 0.36 eV (17%), r²SCAN 0.39 eV (18%). At the Si and Ge of a channel, its barriers counted from H₂ in the gas were on average 0.33 eV too low (21%), and its energies to free an H atom 0.48 eV too high (18%). Some of the measured barriers count from H₂ dissolved in the oxide, which could move that first error by 0.1 eV (6%) either way. Those are all in Si, SiGe, SiC or SiO₂, and no other material's, passivant's or step's energy was checked. In 162 cases drawn at random, a wider search from another seed found a top over 0.1 eV lower in r²SCAN for 11, by up to 1.05 eV (65% of its barrier). In 124 cases, VASP's r²SCAN barrier on the same structures differed by 0.01 eV on average (0.9%). A site alone was relaxed once from the clean stack's structure, with no search for lower forms. ", "notes": ["In HSE06 and r²SCAN the program warned that an end may lie above its minimum, which would make the barrier from it too low.", "In HSE06 the path passes a well of at least 0.30 eV, so it is more than one step, and only one of its tops was climbed.", "In r²SCAN the path passes a well of at least 0.29 eV, so it is more than one step, and only one of its tops was climbed.", "In r²SCAN the path dips at least 0.08 eV under its end on that side of the top, so the barrier from that dip is higher.", "The two paths differ in whether O82–Al176, In33–H271, In36–O70 and O82–Al149 change, so some of the functionals' spread may come from that."], "conventions": "The reaction energy is the end's less the start's. Each is this route's own local minimum, with the reactants or the products side by side, and their lowest form can lie well under it. Atoms keep their numbers in the clean stack, but for added ones and the site's own H, which follow those, and z runs across the layers. Each near atom is given in one periodic image, so a bond may cross the cell's edge. An IAO charge is an atom's charge in our DFT code's intrinsic atomic orbitals.", "bonds_in_HSE06": {"broken": ["In33–In36", "O82–Al176", "H271–H272"], "formed": ["In33–H271", "In33–H272", "In36–O70", "In36–H271", "Zn50–H272", "O82–Al149"]}, "barrier_eV": {"HSE06": 1.59, "HISS": 1.72, "r²SCAN": 1.49, "r²SCAN+rVV10": 1.5, "RPBE": 1.5}, "reverse_barrier_eV": {"HSE06": 1.05, "HISS": 1.33, "r²SCAN": 0.89, "r²SCAN+rVV10": 0.86, "RPBE": 0.55}, "reaction_energy_eV": {"HSE06": 0.54, "HISS": 0.39, "r²SCAN": 0.6, "r²SCAN+rVV10": 0.64, "RPBE": 0.95}, "eV over the neutral site alone and H₂ in the gas": {"start": {"HSE06": 0.51, "HISS": 0.42, "r²SCAN": 0.44, "r²SCAN+rVV10": 0.32, "RPBE": 0.94}, "top": {"HSE06": 2.1, "HISS": 2.15, "r²SCAN": 1.92, "r²SCAN+rVV10": 1.82, "RPBE": 2.44}, "end": {"HSE06": 1.05, "HISS": 0.81, "r²SCAN": 1.04, "r²SCAN+rVV10": 0.96, "RPBE": 1.89}}, "agreement_of_the_functionals": {"spread_of_the_barrier": "0.23 eV, or 14% of HSE06's barrier", "all_give_the_reaction_energy_one_sign": true}, "paths": {"HSE06": {"distance_along_it_angstrom": [0.0, 2.07, 5.65, 8.65, 10.66, 13.53, 16.23], "uncorrected_energy_eV": [0.0, 0.36, 0.19, 1.59, 0.51, 0.81, 0.54], "lengths_angstrom": {"In33–In36": [2.99, 3.43, 3.48, 3.93, 3.74, 3.63, 3.67], "In33–H271": [5.28, 4.93, 3.78, 2.84, 2.78, 3.82, 2.11], "In33–H272": [4.86, 5.34, 2.93, 1.86, 1.73, 1.77, 1.9], "In36–O70": [3.08, 2.34, 2.3, 2.21, 2.29, 2.27, 2.29], "In36–H271": [3.37, 2.69, 3.3, 1.88, 1.88, 1.92, 1.84], "Zn50–H271": [4.38, 3.86, 2.5, 2.47, 2.55, 3.21, 2.66], "Zn50–H272": [3.91, 4.36, 2.91, 2.58, 3.88, 2.06, 1.67], "Zn56–H271": [2.94, 2.85, 2.32, 2.27, 1.79, 1.8, 2.14], "O82–Al149": [2.64, 2.58, 2.15, 2.13, 2.12, 2.2, 2.15], "O82–Al176": [2.12, 2.15, 2.54, 2.56, 2.58, 2.51, 2.56], "H271–H272": [0.75, 0.75, 1.45, 0.99, 2.61, 2.15, 2.4]}}, "r²SCAN": {"distance_along_it_angstrom": [0.0, 1.79, 5.58, 8.74, 10.62, 13.55, 16.11], "uncorrected_energy_eV": [0.0, 0.1, -0.02, 1.49, 0.52, 0.82, 0.6], "lengths_angstrom": {"In33–In36": [3.2, 3.48, 3.48, 3.94, 3.7, 3.57, 3.67], "In33–H272": [4.88, 5.45, 2.92, 1.84, 1.73, 1.8, 1.91], "In36–H271": [3.22, 2.73, 3.28, 1.86, 1.89, 1.91, 1.85], "Zn50–H271": [4.36, 3.96, 2.47, 2.44, 2.53, 3.17, 2.6], "Zn50–H272": [3.91, 4.42, 2.91, 2.55, 3.78, 1.88, 1.66], "Zn56–H271": [2.9, 2.95, 2.29, 2.27, 1.75, 1.78, 2.0], "H271–H272": [0.75, 0.75, 1.43, 1.01, 2.59, 2.19, 2.39]}}}, "hydrogen's_vibrations_in_r²SCAN": {"moving_atoms_with_all_others_held": ["H271", "H272"], "harmonic_modes_per_cm": {"start": [293, 459, 564, 650, 695, 4228], "top": [506, 549, 871, 998, 1076, 1383], "end": [602, 750, 813, 1096, 1518, 1554], "H₂ in the gas": [4437]}, "note": "The top's unstable mode needs atoms that are held here, so it isn't among these, and the top's zero-point term keeps a mode too many.", "zero_point_energy_to_add_eV": {"barrier": {"H": -0.093, "D": -0.066}, "top_over_H₂_in_the_gas": {"H": 0.06, "D": 0.04}, "reverse_barrier": {"H": -0.059, "D": -0.042}, "reaction_energy": {"H": -0.035, "D": -0.024}}}, "rates": {"about": "Estimates as (kT/h) exp(−barrier/kT), with any zero-point term above, and with no entropy or tunnelling. They are for atoms that already lie as at that end, so the supply of a reactant isn't in them. A barrier under 0.15 eV has none, nor has a path with no top between its ends, or an end that is held or that lies over a dip. The isotope ratio is from the harmonic partition functions of the modes above. An error of 0.1 eV is a factor of 18 at 125 °C, and of 6 at 400 °C.", "forward at 125 °C": {"log10_per_second": {"HSE06": -6.0, "HISS": -7.7, "r²SCAN": -4.8, "r²SCAN+rVV10": -4.9, "RPBE": -4.9}, "spread_in_decades": 2.9, "rate_over_that_with_D_for_every_moving_H": 2.8}, "forward at 400 °C": {"log10_per_second": {"HSE06": 1.9, "HISS": 1.0, "r²SCAN": 2.7, "r²SCAN+rVV10": 2.6, "RPBE": 2.6}, "spread_in_decades": 1.7, "rate_over_that_with_D_for_every_moving_H": 1.9}, "reverse at 125 °C": {"log10_per_second": {"HSE06": 0.4, "HISS": -3.2, "r²SCAN": 2.4, "r²SCAN+rVV10": 2.8, "RPBE": 6.7}, "spread_in_decades": 9.9, "rate_over_that_with_D_for_every_moving_H": 1.5}, "reverse at 400 °C": {"log10_per_second": {"HSE06": 5.7, "HISS": 3.6, "r²SCAN": 6.9, "r²SCAN+rVV10": 7.1, "RPBE": 9.5}, "spread_in_decades": 5.9, "rate_over_that_with_D_for_every_moving_H": 1.2}}, "electrons_in_HSE06": {"gap of amorphous InGaZnO₄, eV": 2.62, "start": {"iao_charges": {"H271": 0.05, "H272": -0.04, "Zn56": 1.49, "Zn50": 1.51, "In33": 0.73, "In36": 0.81}, "localised orbitals over the valence edge of amorphous InGaZnO₄": [{"eV": 1.49, "spin": "both", "filling": 1.0, "largest_shares": {"In36": 0.18, "In33": 0.17, "O243": 0.09, "O237": 0.08}}]}, "top": {"iao_charges": {"H271": -0.14, "H272": 0.0, "Zn56": 1.5, "Zn50": 1.51, "In33": 0.56, "In36": 1.08}, "localised orbitals over the valence edge of amorphous InGaZnO₄": [{"eV": 2.07, "spin": "both", "filling": 1.0, "largest_shares": {"In33": 0.21, "H272": 0.14, "H271": 0.14, "O237": 0.09}}]}, "end": {"iao_charges": {"H271": -0.27, "H272": -0.34, "Zn56": 1.5, "Zn50": 1.5, "In33": 0.95, "In36": 1.06}, "localised orbitals over the valence edge of amorphous InGaZnO₄": [{"eV": 0.77, "spin": "both", "filling": 1.0, "largest_shares": {"H272": 0.28, "Zn50": 0.08, "O195": 0.08, "O224": 0.08}}]}}, "ends_in_HSE06": {"start": [{"atom": "H271", "bonds_angstrom": {"H272": 0.749}}, {"atom": "H272", "bonds_angstrom": {"H271": 0.749}}, {"atom": "Zn56", "bonds_angstrom": {"O237": 1.986, "O241": 1.987, "O206": 2.006}, "bond_angles_degrees": [101.9, 110.5, 126.0]}, {"atom": "Zn50", "bonds_angstrom": {"O195": 1.936, "O258": 1.962, "O224": 2.016, "O243": 2.06}, "bond_angles_degrees": [88.0, 92.6, 104.6, 113.5, 119.1, 138.1]}, {"atom": "In33", "bonds_angstrom": {"O247": 2.078, "O67": 2.192, "O237": 2.255, "O243": 2.288, "In36": 2.989}}, {"atom": "In36", "bonds_angstrom": {"O245": 2.144, "O206": 2.159, "O242": 2.172, "O261": 2.261, "In33": 2.989}}], "end": [{"atom": "H271", "bonds_angstrom": {"In36": 1.839, "In33": 2.108}, "bond_angles_degrees": [136.3]}, {"atom": "H272", "bonds_angstrom": {"Zn50": 1.674, "In33": 1.897}, "bond_angles_degrees": [110.9]}, {"atom": "Zn56", "bonds_angstrom": {"O237": 1.974, "O241": 1.981, "O206": 1.981}, "bond_angles_degrees": [105.7, 113.9, 122.3]}, {"atom": "Zn50", "bonds_angstrom": {"H272": 1.674, "O258": 1.951, "O195": 2.02, "O224": 2.106, "O243": 2.283}}, {"atom": "In33", "bonds_angstrom": {"H272": 1.897, "O247": 2.054, "H271": 2.108, "O243": 2.188, "O237": 2.222, "O67": 2.227}}, {"atom": "In36", "bonds_angstrom": {"H271": 1.839, "O245": 2.127, "O206": 2.159, "O261": 2.172, "O242": 2.196, "O70": 2.294}}]}, "near_atoms_in_HSE06_angstrom": {"start": {"H272": [-1.09, -0.64, 3.19], "H271": [-0.82, -0.3, 3.81], "In33": [0.45, 0.66, -1.23], "O243": [-1.71, 0.03, -1.58], "In36": [0.25, -1.49, 0.84], "Zn56": [0.66, 1.28, 1.83], "Zn50": [-2.28, 1.25, -0.02], "O242": [2.14, -1.76, -0.19], "O237": [1.5, 2.05, 0.2], "O206": [1.49, -0.48, 2.29], "O224": [-1.63, 1.72, 1.83], "O245": [-1.66, -2.27, 1.42], "O67": [0.06, 2.58, -2.21], "O247": [1.53, 0.32, -2.97], "O258": [-3.79, 0.33, 0.81], "Ga13": [-3.37, -1.52, 1.33], "O195": [-2.81, 2.68, -1.22], "In30": [3.43, -1.26, 1.57], "O261": [0.65, -3.71, 0.88], "In21": [0.81, 3.95, -0.72], "O241": [0.54, 2.87, 3.02], "Ga6": [-3.03, 1.06, 2.95], "O70": [0.33, -2.95, 3.55], "O85": [-3.34, -0.78, 3.1], "O110": [-0.7, 4.6, 0.56], "In38": [-1.42, 3.87, 2.38], "In34": [-1.76, 3.09, -3.03], "Zn48": [0.67, 1.53, -4.29], "Zn43": [-1.57, -3.01, 3.3], "In31": [1.37, -1.46, 4.47], "Zn59": [-0.19, 2.06, 4.78], "O112": [0.46, 0.32, 5.21], "Ga2": [2.22, 3.7, 2.93], "O266": [-2.27, 1.7, 4.62], "O216": [-1.89, -0.35, 6.7], "Al149": [3.2, -0.26, 6.65], "O82": [3.95, 0.03, 9.16], "Al176": [4.36, 0.09, 11.24]}, "top, those over 0.1 Å from the start": {"H272": [0.0, 0.0, 0.0], "H271": [-0.49, -0.27, 0.82], "In33": [0.79, 0.83, -1.47], "O243": [-1.77, -0.02, -1.51], "In36": [0.36, -1.83, 1.4], "Zn56": [0.78, 1.31, 1.83], "O242": [2.01, -1.8, -0.05], "O237": [1.56, 2.22, 0.29], "O206": [1.62, -0.39, 2.39], "O245": [-1.71, -2.42, 1.42], "O67": [0.21, 2.69, -2.44], "O247": [1.95, 0.44, -3.26], "O195": [-2.63, 2.74, -1.17], "O261": [0.64, -3.93, 0.97], "O70": [0.33, -2.78, 3.4], "O85": [-3.25, -0.83, 3.13], "Zn48": [0.67, 1.69, -4.41], "Zn43": [-1.66, -3.06, 3.31], "In31": [1.41, -1.45, 4.58], "Al149": [3.29, -0.26, 6.85], "O82": [3.91, 0.02, 8.87], "Al176": [4.39, 0.06, 11.39]}, "end, those over 0.1 Å from the start": {"H272": [-0.75, 2.04, -0.24], "H271": [-0.12, -0.15, 0.5], "In33": [0.33, 0.88, -1.29], "O243": [-1.62, -0.07, -1.62], "In36": [0.38, -1.74, 1.28], "Zn56": [0.84, 1.27, 1.79], "Zn50": [-2.26, 1.37, 0.04], "O242": [2.05, -1.73, -0.14], "O237": [1.62, 2.0, 0.13], "O206": [1.68, -0.43, 2.4], "O224": [-1.71, 1.75, 2.03], "O67": [0.16, 2.74, -2.49], "O247": [1.46, 0.31, -2.9], "O258": [-3.74, 0.3, 0.73], "O195": [-2.97, 2.64, -1.36], "O261": [0.69, -3.86, 0.93], "Ga6": [-2.99, 1.03, 3.14], "O70": [0.36, -2.75, 3.34], "O85": [-3.24, -0.81, 3.11], "O112": [0.37, 0.27, 5.16], "O266": [-2.28, 1.68, 4.8], "Al149": [3.3, -0.25, 6.83], "O82": [3.92, 0.03, 8.87], "Al176": [4.38, 0.07, 11.39]}}, "other_routes_in_r²SCAN": ["Its end relaxed to quite another structure."], "run_times": ["r²SCAN relaxation in our DFT code (270 atoms): 71 s on 16 vCPUs (AMD EPYC).", "r²SCAN single point with a search for lower states in our DFT code, 5 runs (269 to 271 atoms): 135 to 215 s each on 16 vCPUs (AMD EPYC, Intel Xeon).", "sketches of the reaction's routes from a model of springs: 4 s on 2 vCPUs (AMD EPYC).", "searches for saddles and their ends with a learned potential, and not DFT (271 atoms): 27 s on one shared H100.", "r²SCAN single point in our DFT code, 2 runs (271 atoms): 66 to 68 s each on 16 vCPUs (AMD EPYC).", "r²SCAN relaxation of a reaction's end in our DFT code, 5 runs (269 to 271 atoms): 115 to 276 s each on 16 vCPUs (AMD EPYC, Intel Xeon).", "r²SCAN elastic band in our DFT code (271 atoms): 2,736 s on 16 vCPUs (AMD EPYC).", "HSE06 relaxation in our DFT code (270 atoms): 19 s on one H200.", "HSE06 single point with a search for lower states in our DFT code, 5 runs (269 to 271 atoms): 34 to 42 s each on one H200.", "HSE06 relaxation of a reaction's end in our DFT code, 3 runs (269 to 271 atoms): 20 to 25 s each on one H200.", "HSE06 elastic band in our DFT code (271 atoms): 239 s on one H200.", "HISS single point with a search for lower states in our DFT code, 2 runs (270 to 271 atoms): 63 to 66 s each on one H100.", "HISS single point with a search for lower states in our DFT code, 3 runs (269 to 271 atoms): 50 to 64 s each on one H200.", "RPBE single point with a search for lower states in our DFT code, 5 runs (269 to 271 atoms): 80 to 181 s each on 16 vCPUs (AMD EPYC, Intel Xeon).", "r²SCAN+rVV10 single point with a search for lower states in our DFT code, 5 runs (269 to 271 atoms): 106 to 226 s each on 16 vCPUs (AMD EPYC).", "r²SCAN displacements of hydrogen in our DFT code, 3 runs (271 atoms): 320 to 391 s each on 16 vCPUs (AMD EPYC)."]}